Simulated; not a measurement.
{"formula": "KScGeS4", "space_group": "P2_1/m", "property": "orbital make-up of the electronic states", "method": {"name": "r²SCAN+rVV10, with Löwdin's projections of the states", "program": "our DFT code", "known_error": "In our tests on 61 crystals, our DFT code and VASP agreed within 0.05 eV on a centre and 1 point on a share nine times in ten, but another choice of orbitals often changes a share by 10 to 60% of itself, and typically moves a centre by 0.1 eV, or by 0.3 for an early metal's d and 0.7 for a metal's p."}, "notes": ["Our DFT code projects the states on free atoms' orbitals, made orthogonal by Löwdin's method, and our own script averages over energy, so counts and shares are approximate.", "A shell's centre is the mean energy of the middle 80% of its filled states, over all its element's atoms, and its marks are the means around their 10% and 90% points. Its count includes its share of the bonds, so a formally empty shell has one too.", "Energies are from the valence-band top, and states are counted down to −17 eV. A shell may have gaps between its marks, so its centre is a mean and needn't be a level. Weight in a distant band can pull a mark far out, and the centre too.", "The shares of the highest filled and the lowest empty state are means over any states that are degenerate with them. Those within 0.3 eV can differ, since a flatter band nearby can outweigh that state.", "The rest of the states lies in shells that aren't named, such as most elements' outer s, or in no orbital, as between the atoms. Most metals' empty p shells aren't projected on, so their neighbours' counts and shares take in part of that weight.", "The d shell of Sc is wide enough to take in part of the neighbours' states, so its weight in the filled states can be too high.", "The remaining notes are on the crystal's structure and ground state.", "The gap in r²SCAN+rVV10 is typically 20 to 30% too narrow, by our tests."], "structure": {"cell": {"a": 6.223, "b": 6.593, "c": 8.496, "beta": 108.26}, "sites": [["K", "2e", 0.2566, 0.25, 0.4463], ["Sc", "2e", 0.2814, 0.25, 0.9499], ["Ge", "2e", 0.7343, 0.25, 0.8359], ["S", "2e", 0.9387, 0.25, 0.6705], ["S", "2e", 0.9689, 0.25, 0.0869], ["S", "4f", 0.4891, 0.5046, 0.7991]], "relaxed_in": "r²SCAN+rVV10", "starting_structure": "a calculated one from the Alexandria database"}, "values": {"filled_shells": {"K 3p": {"electrons_per_atom": 6.0, "centre_eV": -13.28, "lower_mark_eV": -13.4, "upper_mark_eV": -13.0}, "Sc 3d": {"electrons_per_atom": 1.5, "centre_eV": null, "lower_mark_eV": null, "upper_mark_eV": -1.0}, "Ge 4s": {"electrons_per_atom": 1.1, "centre_eV": -10.29, "lower_mark_eV": -14.3, "upper_mark_eV": -6.9}, "Ge 4p": {"electrons_per_atom": 2.2, "centre_eV": null, "lower_mark_eV": null, "upper_mark_eV": -3.0}, "S 3p": {"electrons_per_atom": 4.7, "centre_eV": -2.26, "lower_mark_eV": -4.8, "upper_mark_eV": -0.8}}, "shares_within_0.3_eV_of_the_valence_band_top_percent": {"S 3p": 96, "Sc 3d": 2, "the rest": 2}, "shares_within_0.3_eV_of_the_conduction_band_bottom_percent": {"Sc 3d": 63, "S 3p": 15, "Ge 4s": 14, "Ge 4p": 1, "the rest": 7}, "shares_of_the_highest_filled_state_percent": {"S 3p": 95, "Sc 3d": 4, "the rest": 1}, "shares_of_the_lowest_empty_state_percent": {"Sc 3d": 62, "S 3p": 17, "Ge 4s": 12, "Ge 4p": 2, "the rest": 7}}, "ground_state": {"method": "r²SCAN+rVV10", "program": "our DFT code", "energy_above_hull_meV_per_atom": 43, "magnetic_order": "none"}, "notes_on_the_results": {"notes": ["Part of Sc 3d lies far down, among the s bands, which pull its lower mark down to −9.1 eV, and can pull its centre too, which comes out at −2.56 eV, so neither is given as a value.", "Part of Ge 4p lies far down, among the s bands, which pull its lower mark down to −12.5 eV, and can pull its centre too, which comes out at −6.67 eV, so neither is given as a value.", "The highest energy at which K 3p holds most of the states is −13.15 eV, and the next band begins 0.45 eV above that."]}, "run_times": {"this_property": ["Our DFT code, r²SCAN+rVV10 single point with density of states (14 atoms, 60 k-points, 630-point k-mesh for the density of states): 61 s on 16 vCPUs (Intel Xeon)."]}}